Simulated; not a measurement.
{"formula": "Pu3NH5", "space_group": "C2/c", "property": "magnetic ground state among collinear orders", "method": {"name": "r²SCAN", "program": "dft", "known_error": "On compounds of Ce, Yb and the actinides in our tests, it told rightly whether a magnet has a net moment or is an antiferromagnet in 29 of 41, and gave moments to 30 of 43 that have no magnetic order."}, "notes": ["The moments are spins alone, and a site's is that within a sphere whose radius is about 0.4 of its atom's shortest bond.", "A label such as Pu1 counts that element's sites, in the structure's order.", "The values with spin–orbit coupling rest on a further run, with no atom moved and the spins started along c. All the others leave it out. A small change in an actinide's spin doesn't show that the coupling matters little.", "A partly filled 5f shell has several states in r²SCAN, and a calculation can end in one that is up to 0.1 eV per atom above the lowest, with another gap and another ranking of the magnetic orders.", "The moments on plutonium are the spins alone, without the orbital moment, which opposes the spin and is usually as large or larger. The real moments on plutonium, and their order, may be quite different, or they may vanish. With five 5f electrons plutonium's real moment is about 1 μB at most, and with six it is zero, so a larger spin here doesn't mean a larger real moment.", "r²SCAN puts the filled 5f levels of plutonium too high and the empty ones too low, so the real gap may be much wider than r²SCAN's.", "With spin–orbit coupling a gap in r²SCAN is usually too narrow, so it needn't be nearer the real one than the gap without."], "caution": "Some of these results are doubtful; see the notes after them.", "structure": {"cell": {"a": 12.173, "b": 5.362, "c": 7.57, "beta": 108.2}, "sites": [["N", "4e", 0, 0.2611, 0.25], ["H", "4e", 0, 0.7489, 0.25], ["H", "8f", 0.1683, 0.2443, 0.0781], ["H", "8f", 0.1705, 0.246, 0.5915], ["Pu", "4a", 0, 0, 0], ["Pu", "8f", 0.1595, 0.4904, 0.3295]], "relaxed_in": "r²SCAN", "starting_structure": "a calculated one from the Alexandria database"}, "values": {"magnetic_order": "antiferromagnetic", "kind_of_order_is_decided_in_this_method": true, "net_moment_μB_per_formula_unit": 0.0, "site_moments_μB": {"N": [0.19, -0.19], "Pu1": [4.26, -4.26], "Pu2": [4.22, -4.22]}, "with_spin_orbit": {"sizes_of_spin_moments_μB": {"N": 0.16, "Pu": 4.02}}, "without_it_on_the_same_k_points": {"sizes_of_spin_moments_μB": {"N": 0.19, "Pu": 4.23}}}, "ground_state": {"method": "r²SCAN", "program": "dft", "energy_above_hull_meV_per_atom": 44}, "notes_on_the_results": {"notes": ["By their coarse meshes of k-points, the list's energies can be several meV off.", "Spins are parallel out to 3.80 Å, and opposed in all of the Pu2–Pu2 pairs at 3.82 Å and in all at 3.89 Å. The spins form (100) layers 1.8 to 2.1 Å apart, three up and three down.", "This is the lowest state found from 15 collinear starts. The list's distances and energies, per Pu, are from rougher runs with fewer k-points, on the structure relaxed from parallel spins. With the two compared states relaxed and with the full k-points, this state lies 2.6 meV per Pu below parallel spins. The list leaves out further states, from +35 up.", "This order ends lower than in the list, after a relaxation that strains the crystal by up to 1.2% and shifts atoms by up to 0.10 Å."]}}